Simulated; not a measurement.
{"guest": "Sn", "face": "RuAl(100)", "about": "Sn in place of Al, from the face inwards. That bears on whether it gathers at the face of a growing film of RuAl, or is buried in it. The face was cut from the crystal with a = 2.99 Å, with Al outermost.", "method": "Plane-wave PAW DFT in VASP 6.6.1, with its usual datasets at 450 eV. rev-vdW-DF2 made the structures, from the proposals of the learned potential PET-MAD. RPBE, BEEF-vdW and r²SCAN+rVV10 are single points on those, with all lengths scaled to each one's own lattice. The face is an ideal one, in a small cell with no other defect, and energies are electronic unless they say otherwise. The slab is Al40Ru32, 11.8 Å thick with its lowest 24 atoms held, in a cell of 0.72 nm² by 25.5 Å. Its k-mesh is 3×3 for structures and 4×4 shifted for energies, which are extrapolated from a Gaussian smearing of 0.2 eV, and have a dipole correction. The slab's runs have no spin, and each state was tested for a magnet from one start in rev-vdW-DF2. Against rev-vdW-DF2's, lengths are +1.0% in RPBE, +0.6% in BEEF-vdW, -0.4% in r²SCAN+rVV10. The guest is counted from solid α-Sn, and the atom that it replaces from solid Al, which needn't be in equilibrium with this compound.", "search": "One Al atom was replaced in each of 3 of its planes. At each site, PET-MAD relaxed 32 starts up to 1.5 Å off the site, and DFT the lowest one or two that stayed within 2.4 Å of it and left the other atoms on theirs. Any structure in which whole planes of the film had slid was set aside, even if lower, since these values are for the unfaulted film. The guest may be lower between the atoms, on top of the face, or where a neighbour has filled the site, none of which is sought here, and nor is any barrier.", "known_errors": ["Our check against measurements, mostly quoted ones, had only lone atoms in pure metals, with no halogen and only two on a lattice site. It added the interstitials' zero-point energies. For the deepest H's energy against the enthalpy of solution in the bulk, in 14 cases (H), rev-vdW-DF2 was off by a mean 0.11 eV (24% of their mean size), and by 21% in the changes between them, which met our mark. The first figure is 42% in RPBE, 52% in BEEF-vdW and 23% in r²SCAN+rVV10. For the face's state against the deepest, beside the enthalpy of segregation, in 15 cases (C, S, Si and H), rev-vdW-DF2 was off by a mean 0.29 eV (23% of their mean size), and by 56% in the changes between them, which missed our mark. The first figure is 25% in RPBE, 25% in BEEF-vdW and 30% in r²SCAN+rVV10. Those on a lattice site were off by 0.70 eV (50%) and 0.75 eV (79%), against measurements that we had marked beforehand as weak.", "In random samples, the differences between a case's states and tops moved by a mean 0.01 eV (1% of their mean size) and at most 0.10 eV, in 174 cases, with two more k-points each way in rev-vdW-DF2. Lone atoms' formation energies then moved by a mean 0.01 eV (1% of their mean size) and at most 0.14 eV, in 171 cases. The Bader charges' grid wasn't tested.", "Our DFT code, a second code with its own datasets, differed on the energies between states and tops by a mean 0.02 eV (1% of their mean size) and at most 0.14 eV, in 122 cases, and in r²SCAN+rVV10 by a mean 0.02 eV (1% of their mean size) and at most 0.15 eV, in 122 cases. It didn't repeat the formation energies.", "On lattice sites, a larger slab moved those differences in rev-vdW-DF2 by a mean 0.11 eV (13% of their mean size) and at most 0.53 eV, in 18 cases, and the formation energies by a mean 0.09 eV (5% of their mean size) and at most 0.59 eV, in 20 cases.", "Between the atoms, a larger slab moved those differences in rev-vdW-DF2 by a mean 0.08 eV (4% of their mean size) and at most 0.37 eV, in 9 cases, and the formation energies by a mean 0.05 eV (4% of their mean size) and at most 0.20 eV, in 9 cases.", "With three times the starts, on the same potential, 1 of 119 states and 1 of 15 tops were new or over 0.05 eV lower."], "sites": [{"site_under_the_outermost_atoms_Å": 0.0, "the_guest_lies": "in the site", "formation_energy_eV": {"rev-vdW-DF2": 0.46, "RPBE": 0.5, "BEEF-vdW": 0.41, "r²SCAN+rVV10": 0.6, "range": "0.19 eV, 39% of their mean size", "signs": "agree"}, "energy_over_that_at_5.8_Å_eV": {"rev-vdW-DF2": -0.88, "RPBE": -0.93, "BEEF-vdW": -0.99, "r²SCAN+rVV10": -0.74, "range": "0.25 eV, 28% of their mean size", "signs": "agree"}, "in_rev-vdW-DF2": {"move_off_the_site_Å": 0.68, "height_over_the_clean_face's_outermost_atoms_Å": 0.68, "nearest_neighbours_Å": {"Ru": [2.85, 2.85, 2.85, 2.85], "Al": [3.08, 3.08, 3.08, 3.08]}, "bader_charge_e": 0.08, "largest_move_of_a_film_atom_Å": 0.03, "it_and_its_neighbours_Å": "Sn 0.00 0.00 0.68; Ru 0.00 -2.09 -1.25; Ru 2.09 0.00 -1.25; Ru -2.09 0.00 -1.25; Ru 0.00 2.09 -1.25; Al 2.12 -2.12 -0.01; Al -2.13 -2.12 -0.01; Al -2.13 2.13 -0.01; Al 2.13 2.13 -0.01"}}, {"site_under_the_outermost_atoms_Å": 2.8, "the_guest_lies": "in the site", "formation_energy_eV": {"rev-vdW-DF2": 1.4, "RPBE": 1.49, "BEEF-vdW": 1.47, "r²SCAN+rVV10": 1.42, "range": "0.09 eV, 6% of their mean size", "signs": "agree"}, "energy_over_that_at_5.8_Å_eV": {"rev-vdW-DF2": 0.06, "RPBE": 0.06, "BEEF-vdW": 0.07, "r²SCAN+rVV10": 0.09, "range": "0.03 eV, of values near zero", "signs": "agree"}, "in_rev-vdW-DF2": {"move_off_the_site_Å": 0.04, "height_over_the_clean_face's_outermost_atoms_Å": -2.78, "nearest_neighbours_Å": {"Ru": [2.63, 2.63, 2.63, 2.63, 2.67, 2.67, 2.67, 2.67], "Al": [2.91, 3.03, 3.03, 3.03, 3.03, 3.04]}, "bader_charge_e": 0.53, "largest_move_of_a_film_atom_Å": 0.13, "it_and_its_neighbours_Å": "Sn 0.00 0.00 -2.78; Ru 0.00 -2.15 -4.30; Ru 2.15 0.00 -4.30; Ru -2.15 0.00 -4.30; Ru 0.00 2.15 -4.30; Ru 0.00 2.13 -1.16; Ru -2.13 0.00 -1.16; Ru 2.13 0.00 -1.16; Ru 0.00 -2.13 -1.16; Al 0.00 0.00 0.13; Al 2.14 -2.14 -2.79; Al 2.14 2.14 -2.79; Al -2.14 -2.14 -2.79; Al -2.14 2.14 -2.79; Al 0.00 0.00 -5.82"}}, {"site_under_the_outermost_atoms_Å": 5.8, "the_guest_lies": "in the site", "formation_energy_eV": {"rev-vdW-DF2": 1.34, "RPBE": 1.42, "BEEF-vdW": 1.4, "r²SCAN+rVV10": 1.33, "range": "0.09 eV, 7% of their mean size", "signs": "agree"}, "in_rev-vdW-DF2": {"move_off_the_site_Å": 0.04, "height_over_the_clean_face's_outermost_atoms_Å": -5.76, "nearest_neighbours_Å": {"Ru": [2.64, 2.64, 2.64, 2.64, 2.64, 2.64, 2.64, 2.64], "Al": [3.02, 3.02, 3.03, 3.03, 3.03, 3.03]}, "bader_charge_e": 0.56, "largest_move_of_a_film_atom_Å": 0.08, "it_and_its_neighbours_Å": "Sn 0.00 0.00 -5.76; Ru -2.15 0.00 -4.23; Ru 0.00 2.15 -4.23; Ru 2.15 0.00 -7.29; Ru 0.00 -2.15 -7.29; Ru 0.00 -2.15 -4.23; Ru 0.00 2.15 -7.29; Ru 2.15 0.00 -4.23; Ru -2.15 0.00 -7.29; Al 0.00 0.00 -8.78; Al 0.00 0.00 -2.73; Al 2.14 -2.14 -5.76; Al -2.14 -2.14 -5.76; Al 2.14 2.14 -5.76; Al -2.14 2.14 -5.76"}}], "run_times": ["rev-vdW-DF2 single points on a crystal at several volumes in VASP, 3 runs (1 to 2 atoms): 364 to 444 s each on 16 vCPUs (AMD EPYC).", "RPBE single points on a crystal at several volumes in VASP, 3 runs (1 to 2 atoms): 19 to 39 s each on 16 vCPUs (AMD EPYC, Intel Xeon).", "BEEF-vdW single points on a crystal at several volumes in VASP, 3 runs (1 to 2 atoms): 347 to 406 s each on 16 vCPUs (AMD EPYC, Intel Xeon).", "r²SCAN+rVV10 single points on a crystal at several volumes in VASP, 3 runs (1 to 2 atoms): 96 to 303 s each on 16 vCPUs (AMD EPYC).", "a search with the learned potential PET-MAD, 4 runs (72 atoms): 42 to 68 s each on 16 vCPUs (AMD EPYC).", "rev-vdW-DF2 relaxation of a slab in VASP, with the learned potential PET-MAD choosing the steps, 5 runs (72 atoms): 825 to 1,573 s each on 16 vCPUs (AMD EPYC, Intel Xeon).", "rev-vdW-DF2 single point on a slab in VASP, with Bader's charges by critic2, 4 runs (72 atoms): 643 to 836 s each on 16 vCPUs (AMD EPYC, Intel Xeon).", "RPBE, BEEF-vdW and r²SCAN+rVV10 single points on a slab in VASP, 4 runs (72 atoms): 2,304 to 4,455 s each on 16 vCPUs (AMD EPYC, Intel Xeon).", "rev-vdW-DF2 test for spin in VASP, 4 runs (72 atoms): 1,515 to 2,073 s each on 16 vCPUs (AMD EPYC, Intel Xeon)."]}